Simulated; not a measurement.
{"property": "migration barrier of a dopant or an impurity", "host": "Y2O3", "host_structure": "bixbyite", "guest": "Ti", "defect": "interstitial Ti", "charge": 2, "unpaired_electrons": 2, "choice_of_charge": "A rough first look in r²SCAN tried the charges +4, +3 and +2. This one was taken as the lowest of those over part of the gap. It needn't be the stable one at a given Fermi level.", "definition": "The highest point of the lowest path that was found on which the guest can travel without end in at least one direction, counted from the defect's lowest form (a form is a relaxed local minimum), at a fixed charge and spin. As for diffusion in equilibrium, the path needn't pass through that form, though a guest that starts there has to get out of it first. The guest may take a host atom's site while that atom stays beside it (within 3.3 Å for the lowest form, unless the path has a lower one, and about 4.7 Å on the way, or 0.3 Å more in the larger cell). It leaves out the energy to form the defect, and any trapping at others.", "method": "Plane-wave PAW DFT in our DFT code, on the host's r²SCAN lattice, with the supercell fixed and all atoms free. Forms were relaxed from many starts and joined by climbing-image elastic bands, in r²SCAN at 420 eV, in 80 sites with one mean-value k-point. The search then went on from its low forms and hops in 320 sites with the Γ point. In all it took 152 relaxations and 86 bands in r²SCAN. r²SCAN's barrier is from single points on the deciding structures, at 520 eV with one mean-value k-point. HSE06's adds to each of those the change from r²SCAN to HSE06 in the 80-site cell, where both relaxed the forms and the bands. HSE06 had no search of its own. The number of unpaired electrons was held, and a path on which it changes could be lower. A charged cell has a uniform background, and no correction, which would nearly cancel in a barrier. There is no zero-point, thermal, spin–orbit or added dispersion term.", "known_errors": "Against measured barriers of interstitials, r²SCAN missed 13 in covalent semiconductors, mostly silicon, by 0.11 eV on average (at worst 0.75 too low); 5 of H, Li and He in TiO₂, SnO₂ and In₂O₃ by 0.42 eV on average (at worst 1.15 too low); and 10 loosely measured ones, most in nitrides, by 0.43 eV on average (at worst 1.15 too low). HSE06 did about as well. None was of a halogen or in HfO₂, ZrO₂ or Al₂O₃, and a measured barrier can include trapping or be along a harder direction. The search can miss a lower form or path. A second one, with other random starts and twice the effort, moved 3 of 97 barriers by over 0.1 eV. VASP, on the same structures, came within 0.02 eV of 18 r²SCAN barriers of closed-shell defects in hosts with a gap, on average, and 0.11 at worst.", "migration_barrier_eV": {"r2SCAN": 2.01, "HSE06": 2.07}, "r2SCAN_barrier_is_for_travel": "in all three dimensions", "directions": {"about": "These are r²SCAN's as relaxed, and those by extent count from form A. Directions and planes are in the conventional cell, and stand for their equivalents, which together may span more dimensions than one path does. All but the lowest had a lighter search, and so are upper bounds.", "r2SCAN_barriers_by_extent_of_travel_eV": {"in all three dimensions": 2.01}}, "path": {"about": "Structures and energies here are r²SCAN's as relaxed, before the final single points, and energies count from form A. A letter stands for all of a form's copies by symmetry, and a hop may be taken either way. Up to five of the lowest forms are listed, with those on the path. Other atoms than those named may lie well off their sites.", "forms": {"A": {"r2SCAN_energy_eV": 0.0, "is": "Ti between the sites. Nearest to the guest are 6 O at 2.17 to 2.18 Å."}, "B": {"r2SCAN_energy_eV": 0.28, "is": "Ti between the sites. Nearest to the guest are 4 O at 2.02 to 2.09 Å and 2 O at 2.44 Å."}, "C": {"r2SCAN_energy_eV": 0.54, "is": "Ti between the sites. Nearest to the guest are 6 O at 2.10 to 2.33 Å."}, "D": {"r2SCAN_energy_eV": 1.14, "is": "Ti between the sites, with a displaced Y atom 2.9 Å from it. Nearest to the guest are 3 O at 1.90 to 1.99 Å."}, "E": {"r2SCAN_energy_eV": 1.64, "is": "Ti 0.7 Å from a site of Y, with a displaced Y atom 2.8 Å from it. Nearest to the guest are 3 O at 1.97 to 2.00 Å and 1 O at 2.23 Å."}}, "hops": [{"hop": 1, "between": ["C", "B"], "largest_moves": "Ti by 2.3 Å", "r2SCAN_energies_along_it_eV": [0.54, 0.73, 1.29, 2.01, 1.26, 0.28], "is_the_highest": true, "its_moments_or_occupations_change_on_the_way": true}], "a_sequence_of_hops_that_repeats": [1, 1], "at_the_highest_saddle": "Nearest to the guest are 3 O at 1.91 to 1.94 Å.", "r2SCAN_top_of_the_lowest_path_found_that_passes_through_A_as_relaxed_eV": 2.61}, "r2SCAN_as_relaxed_by_sites_in_the_supercell_eV": {"80": 2.1, "320": 2.01, "80, for the larger cell's form and saddle": 2.1}, "structures": {"about": "The cells are the host's r²SCAN ones. The atoms are those within 4.5 Å of the guest, in Å from it, as r²SCAN relaxed them. The saddle needn't lie beside the lowest form.", "space_group": "Ia-3 (206)", "conventional_cell_ang": [[10.609, 0.0, 0.0], [0.0, 10.609, 0.0], [0.0, 0.0, 10.609]], "supercell_ang": [[-10.609, 10.609, 10.609], [10.609, -10.609, 10.609], [10.609, 10.609, -10.609]], "lowest_form": ["Ti 0.00 0.00 0.00", "O -1.24 1.02 1.46", "O -1.02 1.46 -1.24", "O -1.46 -1.24 -1.02", "O 1.24 -1.02 -1.47", "O 1.02 -1.47 1.24", "O 1.47 1.24 1.02", "Y -2.84 0.33 -0.02", "Y -0.02 2.84 0.33", "Y 0.33 0.02 2.84", "Y 0.02 -2.84 -0.33", "Y -0.33 -0.02 -2.84", "Y 2.84 -0.33 0.02", "O -3.73 -1.29 1.15", "O -1.15 -3.73 1.28", "O -1.29 -1.15 3.73", "O 1.15 3.73 -1.29", "O 3.73 1.29 -1.15", "O 1.29 1.15 -3.73"], "highest_saddle": ["Ti 0.00 0.00 0.00", "O -0.38 1.71 -0.74", "O -0.62 -0.75 1.65", "O 1.79 -0.25 -0.70", "Y 1.24 -2.25 0.85", "Y -2.37 0.99 1.03", "Y 0.82 0.80 -2.61", "O -2.81 -0.52 -0.62", "O -0.45 -3.14 -0.26", "O -0.87 2.12 2.21", "Y 0.78 0.73 3.04", "O 2.33 -0.74 2.20", "O -0.84 -0.63 -3.17", "Y -1.82 -2.22 -1.90", "O 2.03 2.20 1.77", "Y 0.43 3.41 0.73", "Y 3.43 0.72 0.74", "O -3.32 2.33 -0.37", "O 2.42 -3.20 -0.73", "Y -1.89 3.05 -2.00", "O -3.50 -0.37 2.21", "O 2.07 -0.75 -3.61", "Y -1.93 -1.62 3.42", "Y 3.43 -1.59 -1.98", "O -0.50 2.26 -3.63"]}, "warnings_in_any_run_including_those_set_aside": {"cutoff_below_recommended": "The cutoff of 420 eV is below the recommended 500 eV.", "changed_orbitals": "An atom's p, d or f electrons moved to other orbitals or atoms between two SCF runs.", "changed_spin": "The magnetic moment of an atom or the cell changed by 0.4 Bohr magnetons between two SCF runs.", "neb_electronic_states": "The barrier may be based on energies from two different electronic states.", "neb_end_point": "The last end point is at least 0.587 eV higher than another geometry on the same side of the energy maximum, so the barrier from this end point is underestimated."}, "run_times": ["a first look at one charge, with several r²SCAN relaxations side by side, in our DFT code (81 atoms): 578 s on 16 vCPUs (AMD EPYC).", "a stretch of the search, which is many r²SCAN relaxations and elastic bands, in our DFT code, 6 runs (81 atoms): 165 to 6,963 s each on 16 vCPUs (AMD EPYC).", "r²SCAN single point, in our DFT code, 4 runs (81 atoms): 12 to 29 s each on 16 vCPUs (AMD EPYC).", "a stretch of the search, which is many r²SCAN relaxations and elastic bands, in our DFT code, 2 runs (321 atoms): 3,099 to 7,810 s each on 32 vCPUs (AMD EPYC).", "r²SCAN single point, at the higher cutoff and on the finer mesh, in our DFT code, 2 runs (321 atoms): 334 to 409 s each on 16 vCPUs (AMD EPYC).", "relaxations in r²SCAN and then in HSE06, in our DFT code (81 atoms): 201 s on 16 vCPUs (AMD EPYC).", "elastic bands in r²SCAN and then in HSE06, with their ends' relaxations, in our DFT code (81 atoms): 1,865 s on 16 vCPUs (AMD EPYC).", "HSE06 single point, in our DFT code (81 atoms): 158 s on 16 vCPUs (AMD EPYC)."]}